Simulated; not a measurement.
{"material": "amorphous HfSiO₄", "defect": "interstitial H", "method": "These results are calculated by density functional theory, in the hybrid HSE06 unless a key names another functional. The film is modelled by 6 periodic cells, with no surface, which were chosen from 8 for a low energy, a wide gap and few dangling bonds. First the learned potential PET-MAD-S 1.6 quenched them from the melt at about 70 K/ps, with springs to keep hot anions from pairing. r²SCAN then aged each by keeping whichever of over 100 local disturbances lowered it, and r²SCAN+rVV10 relaxed it to zero stress. Plain r²SCAN then relaxed its atoms once more. Each site is a random hollow of a cell. The film only relaxes about the defect, and isn't melted or annealed with it, so an impurity that was there during growth may be bonded otherwise. The search can move the defect by a bond or more, and to another place at each charge. Our plane-wave PAW DFT code relaxed each charge at fixed volume and spin, first in r²SCAN (500 eV) from distorted starts and from the neighbouring charges' structures, and then in HSE06 (450 eV) from the best of those, at Γ. Spin–orbit coupling and zero-point motion are left out. Charged cells have Kumagai and Oba's correction, and vertical levels that of Gake et al., both in our own code, with the film's dielectric constants from perturbation theory in r²SCAN, at Γ in one to three of its cells.", "known_error": "In our tests, mostly on vacancies, H and main-group guests in oxides and nitrides, a site's thermodynamic level in HSE06 moved by 0.05 eV in VASP at the same structures (root mean square), by 0.2 in a cell four times as large, and by 0.2 with 60% more starts, which moved a mean of six sites by 0.1. Most hardly moved, and a few by 1 eV or more. Those starts moved HSE06's vertical levels by 0.4 eV, and formation energies in both HSE06 and r²SCAN by 0.2, apart from two sites in Si₃N₄. Where we compared them, HSE06's gaps of such cells lay from about 1.5 eV under measured ones (SiO₂ and AlN) to about 1 over (Nb₂O₅), so whether a level near an edge is in a real film's gap isn't settled.", "check_against_measurements": "In HSE06, eleven vertical levels in amorphous oxides were 0.9 eV from measured absorption, photoemission and detrapping energies (root mean square), which misses our bar of 0.6, though an absorption also has the attraction that these leave out. The error in a change was 1.2 eV, against 2.1 for predicting none. HSE06's thermodynamic levels in two silicate glasses failed against redox potentials in melts: under 80% of pairs were in order, and changes were worse than predicting none. A melt compensates each charge and these cells don't, and the errors follow the defect's charge, by about 1 eV for each unit.", "definitions": "A level is the Fermi level at which two relaxed charges are equal in energy, whatever barrier lies between them. A vertical level keeps the atoms of its first charge, and has no attraction between electron and hole. Each method's edges are its own highest filled and lowest empty levels of the same cell with nothing added. They can be tail states, and they and the film's own traps can lie on the miscoordinated atoms that a fast quench leaves. U is the level at which a charge gains an electron less that at which it loses one. It is given only at sites where every carrier is on or beside the defect, so its mean needn't be the difference of the mean levels. A carrier counts as spread if under about half of it lies in a sphere of 15 atoms' volume. So small a cell can't hold a shallow, hydrogen-like state. A state with no unpaired electron is spin-restricted. Each method has its own state of each charge, which is the lowest that it found, except that one with a spread carrier has to be 0.7 eV lower to count, and one with a carrier trapped elsewhere 0.5 eV. Charges that weren't tried can be lower, as the film itself can trap further carriers. A bond is any contact within 0.45 Å of the covalent radii's sum that no third atom bridges at over 80°. Formation energies have the Fermi level at the method's own valence edge, and exchange atoms with H₂ molecules. They leave out what the glass itself gained, where undoing the defect shows a gain. An atom's spin or share is that in its Voronoi cell.", "charges_tried": ["+1", "0", "−1"], "site": "3 of 12", "place_angstrom": [2.16, 4.96, 11.33], "the_host_cells_atoms_by_number_of_bonds_in_r2scan": {"Hf": {"5": 3, "6": 9, "7": 6}, "O": {"2": 35, "3": 35, "4": 2}, "Si": {"4": 18}}, "structure_before_relaxing_made_from_the_r2scan_host": {"lattice_angstrom": [[11.518, -0.113, 0.34], [-0.113, 11.461, 0.199], [0.34, 0.199, 11.289]], "positions_angstrom": {"Hf1": [7.66, 9.2, 2.18], "Hf2": [6.88, 6.23, 3.73], "Hf3": [9.66, 10.24, 7.6], "Hf4": [7.88, 3.55, 4.8], "Hf5": [10.28, 5.76, 9.98], "Hf6": [1.87, 8.16, 2.47], "Hf7": [10.61, 1.58, 5.61], "Hf8": [9.3, 8.92, 10.45], "Hf9": [7.27, 6.75, 11.38], "Hf10": [7.3, 0.22, 5.04], "Hf11": [2.53, 3.62, 5.85], "Hf12": [1.2, 1.51, 1.29], "Hf13": [2.42, 6.29, 8.42], "Hf14": [11.29, 7.45, 7.28], "Hf15": [5.84, 5.38, 6.86], "Hf16": [1.48, 0.86, 7.5], "Hf17": [9.59, 0.59, 2.69], "Hf18": [4.98, 1.98, 6.75], "O19": [6.54, 9.59, 6.0], "O20": [5.34, 0.03, 6.17], "O21": [5.98, 5.49, 8.83], "O22": [7.21, 1.67, 10.68], "O23": [5.86, 9.75, 2.57], "O24": [10.62, 7.07, 11.47], "O25": [10.53, 7.1, 2.91], "O26": [0.44, 6.56, 8.76], "O27": [6.72, 6.99, 5.91], "O28": [11.37, 9.42, 6.47], "O29": [9.76, 3.47, 5.84], "O30": [6.53, 2.09, 5.36], "O31": [7.47, 4.14, 2.76], "O32": [2.27, 10.68, 8.38], "O33": [4.5, 3.94, 6.6], "O34": [4.78, 9.69, 8.24], "O35": [9.92, 5.5, 7.9], "O36": [4.1, 11.14, 3.84], "O37": [10.92, 6.75, 5.5], "O38": [9.6, 9.0, 1.24], "O39": [0.94, 3.48, 1.36], "O40": [8.79, 10.44, 9.35], "O41": [4.07, 6.64, 6.83], "O42": [8.59, 7.06, 9.86], "O43": [3.47, 5.2, 9.66], "O44": [3.64, 10.18, 10.57], "O45": [4.86, 0.98, 9.79], "O46": [3.94, 9.11, 5.83], "O47": [4.98, 6.28, 3.23], "O48": [0.95, 9.36, 3.75], "O49": [2.9, 8.11, 9.14], "O50": [2.88, 7.24, 4.4], "O51": [5.47, 6.03, 11.29], "O52": [6.28, 4.71, 4.91], "O53": [9.72, 2.86, 8.24], "O54": [4.51, 0.02, 1.01], "O55": [0.67, 8.42, 0.95], "O56": [7.76, 8.18, 4.07], "O57": [0.88, 2.35, 5.79], "O58": [3.36, 9.27, 2.07], "O59": [7.47, 6.99, 1.95], "O60": [11.11, 0.34, 1.5], "O61": [1.78, 7.71, 6.72], "O62": [3.01, 4.6, 4.2], "O63": [3.63, 1.87, 4.95], "O64": [3.06, 2.02, 7.4], "O65": [8.87, 5.54, 4.36], "O66": [5.37, 3.51, 10.48], "O67": [1.83, 4.95, 7.04], "O68": [8.08, 4.77, 0.2], "O69": [8.18, 10.69, 3.71], "O70": [2.5, 6.3, 2.16], "O71": [0.56, 1.94, 8.87], "O72": [9.82, 1.42, 10.4], "O73": [8.67, 0.18, 6.36], "O74": [10.49, 8.63, 8.75], "O75": [10.81, 3.91, 10.33], "O76": [2.63, 1.03, 11.13], "O77": [8.84, 8.62, 6.59], "O78": [10.95, 2.26, 3.45], "O79": [10.83, 11.32, 4.65], "O80": [7.52, 8.84, 11.43], "O81": [8.19, 11.25, 1.25], "O82": [11.07, 0.33, 7.19], "O83": [8.67, 1.66, 4.22], "O84": [1.79, 11.28, 5.4], "O85": [9.98, 4.26, 1.9], "O86": [8.54, 2.22, 1.32], "O87": [6.26, 2.34, 8.23], "O88": [11.47, 4.84, 3.86], "O89": [7.74, 4.32, 6.9], "O90": [2.12, 1.01, 2.9], "Si91": [3.19, 7.68, 5.93], "Si92": [7.57, 8.34, 5.68], "Si93": [10.4, 6.05, 4.17], "Si94": [11.27, 3.71, 2.73], "Si95": [9.3, 4.13, 7.3], "Si96": [10.69, 7.78, 1.45], "Si97": [8.47, 3.89, 1.51], "Si98": [5.95, 2.17, 9.79], "Si99": [3.33, 9.64, 9.08], "Si100": [4.42, 10.41, 2.42], "Si101": [5.05, 9.92, 6.68], "Si102": [5.02, 5.05, 10.07], "Si103": [3.41, 5.94, 3.43], "Si104": [0.46, 10.37, 4.87], "Si105": [4.0, 0.22, 10.91], "Si106": [8.57, 1.3, 11.39], "Si107": [2.99, 0.63, 4.18], "Si108": [10.66, 2.5, 9.55], "H109": [2.16, 4.96, 11.33]}}, "gap_in_hse06_ev": 6.04, "gap_in_r2scan_ev": 4.88, "levels": [{"charges": "+1/0", "above_valence_edge_in_hse06_ev": 5.1, "below_conduction_edge_in_hse06_ev": 0.93, "above_valence_edge_in_r2scan_ev": 4.2, "notes_on_hse06": ["Here a carrier lies mainly on the film's atoms beyond the defect's first neighbours at charge 0, in a trap that the film has anyway or that the defect made."]}, {"charges": "0/−1", "above_valence_edge_in_hse06_ev": 3.43, "below_conduction_edge_in_hse06_ev": 2.6, "above_valence_edge_in_r2scan_ev": 2.62, "notes_on_hse06": ["Here a carrier lies mainly on the film's atoms beyond the defect's first neighbours at charge 0, in a trap that the film has anyway or that the defect made."]}, {"charges": "+1/−1", "above_valence_edge_in_hse06_ev": 4.27, "below_conduction_edge_in_hse06_ev": 1.77, "above_valence_edge_in_r2scan_ev": 3.41}], "vertical_levels": [{"from_charge": "−1", "to_charge": "0", "above_valence_edge_in_hse06_ev": 0.29, "below_conduction_edge_in_hse06_ev": 5.75}], "states_in_hse06": [{"charge": "+1", "unpaired_electrons": 0, "carriers": "on or beside the defect", "lowest_of_the_charges_tried_at_fermi_levels": "below 4.27 eV", "formation_energy_in_hse06_ev": -3.59, "formation_energy_in_r2scan_ev": -2.74, "correction_included_in_hse06_ev": 0.23, "bonds_of_the_added_H": "O at 0.97 Å", "unpaired_electrons_tried_in_either_method": [0], "starts": {"HSE06": 1, "r²SCAN": 18}, "largest_force_ev_per_angstrom": 0.014, "relaxed_positions_of_atoms_that_moved_over_0.15_angstrom": {"O39": [1.03, 3.62, 1.45], "O70": [2.52, 6.13, 2.16], "H109": [2.45, 5.56, 13.01]}}, {"charge": "0", "unpaired_electrons": 1, "carriers": "some trapped elsewhere in the film", "formation_energy_in_hse06_ev": 1.51, "formation_energy_in_r2scan_ev": 1.46, "bonds_of_the_added_H": "O at 0.98 Å", "atoms_with_most_spin": [{"atom": "Hf17", "spin": 0.41, "from_the_added_atom_angstrom": 6.3, "bonds": "O at 1.96, O at 2.12, O at 2.15, O at 2.29, O at 2.29, O at 2.44, O at 2.60 Å"}, {"atom": "Hf1", "spin": 0.22, "from_the_added_atom_angstrom": 6.9, "bonds": "O at 1.95, O at 2.18, O at 2.18, O at 2.19, O at 2.25, O at 2.30, O at 2.31 Å"}], "other_minima": [{"uncorrected_energy_over_this_in_hse06_ev": 0.91, "unpaired_electrons": 1, "carriers": "on or beside the defect"}], "unpaired_electrons_tried_in_either_method": [1], "starts": {"HSE06": 2, "r²SCAN": 25}, "largest_force_ev_per_angstrom": 0.038, "relaxed_positions_of_atoms_that_moved_over_0.15_angstrom": {"Hf5": [10.37, 5.68, 10.08], "Hf8": [9.16, 9.02, 10.36], "Hf17": [9.56, 0.43, 2.68], "O23": [5.82, 9.57, 2.45], "O24": [10.94, 6.56, 11.73], "O38": [9.64, 8.74, 0.98], "O39": [1.04, 3.63, 1.5], "O40": [8.65, 10.48, 9.21], "O42": [8.76, 7.02, 10.01], "O60": [11.08, 0.52, 1.45], "O69": [7.75, 10.88, 3.63], "O70": [2.52, 6.12, 2.17], "O78": [11.17, 2.27, 3.59], "O81": [8.24, 11.11, 1.1], "O85": [9.96, 4.03, 2.02], "O86": [8.42, 2.11, 1.32], "Si96": [10.74, 7.61, 1.41], "H109": [2.43, 5.54, 13.06]}}, {"charge": "−1", "unpaired_electrons": 0, "lowest_of_the_charges_tried_at_fermi_levels": "above 4.27 eV", "formation_energy_in_hse06_ev": 4.94, "formation_energy_in_r2scan_ev": 4.08, "correction_included_in_hse06_ev": 0.14, "bonds_of_the_added_H": "Hf at 1.97, Hf at 2.11 Å", "unpaired_electrons_tried_in_either_method": [0], "starts": {"HSE06": 1, "r²SCAN": 13}, "largest_force_ev_per_angstrom": 0.01, "relaxed_positions_of_atoms_that_moved_over_0.15_angstrom": {"Hf5": [10.4, 5.61, 10.04], "Hf13": [2.1, 6.22, 8.75], "Hf14": [11.32, 7.7, 7.17], "O26": [0.1, 6.71, 8.46], "O27": [6.88, 6.91, 5.95], "O28": [11.38, 9.55, 6.33], "O35": [9.64, 5.16, 8.19], "O40": [8.59, 10.34, 9.28], "O41": [4.19, 6.63, 6.65], "O48": [0.96, 9.47, 3.63], "O49": [2.77, 8.07, 9.21], "O53": [9.68, 2.54, 8.15], "O67": [1.89, 4.91, 7.26], "O71": [0.53, 1.79, 8.89], "O72": [9.75, 1.19, 10.36], "O74": [10.64, 8.95, 8.75], "O75": [10.64, 3.66, 10.32], "O89": [7.62, 4.11, 6.87], "Si95": [9.14, 3.89, 7.39], "Si104": [0.48, 10.47, 4.75], "Si108": [10.59, 2.29, 9.51], "H109": [0.93, 5.52, 10.18]}}]}